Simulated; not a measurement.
{"material": "LuAu4", "space_group": "I4/m (87)", "method": "Plane-wave PAW DFT in our DFT code, on a perfect, fully ordered crystal, which may really be disordered, or stable only at another pressure or temperature. The main method, r²SCAN, relaxed it at 0 K within its space group, and searched its primitive cell for a lower electronic or magnetic state. Its Fermi surface is in r²SCAN, PBEsol, LAK (the meta-GGA of Lebeda, Aschebrock and Kümmel), HSE06 and r²SCAN with spin–orbit coupling, all from that structure and any moments, with no further search. Spin–orbit coupling is left out unless it's named. The interpolated bands were cut into sheets at a row of energies, for a thermal mean at 295 K, and Chambers's formula was summed over the electrons' semiclassical orbits on them, without magnetic breakdown. Except in any section on phonons, the scattering isn't calculated. Every state is assumed to have either the same mean free path λ or the same relaxation time, whose size then cancels from the weak-field Hall coefficient.", "definitions": "The Hall tensor R is that of E = (R B) × J, and is negative for electrons. Its mean is a third of its trace. The Hall density is 1/|eR|, from that mean, and counts the carriers only for a single round pocket. ρλ is the resistivity times an equal path, and its mean is that of the mean conductivity. The Hall mobility is the size of the mean R over the mean resistivity, so in an anisotropic metal it mixes directions. It's left out where the anisotropy is extreme, or puts it above the mobility for every choice of axes. The ballistic conductance is per area of the named plane. x lies along a, y in the plane of a and b, and z at right angles to both.", "tests": "Our tests, as shares of a Hall tensor's largest component (or of 0.5e-10 m³/C, if that is more), for assumed scattering: in the main method, finer meshes and sheets moved about 4,000 metals' tensors at 0 K by a median 0.3%, about one in 100 by over 10%, and the worst by 56%. Our own sum over the triangles stands in for the orbits where the usual sheets failed, where ρλ differs over tenfold between directions, or where the tensors at 0 and 295 K lie very far apart. In PBEsol, VASP with BoltzTraP2 repeated 131 cells of up to 8 atoms within a median 2.5% for equal paths and 5% for equal times, though a tenth were over about 20% off, and the worst 73%. The finer settings moved the mean transverse magnetoresistance at 100 T nm by a median 0.3% of itself and up to 20%, where it's over 0.001%. HSE06's k-mesh is twice as coarse as the others', and neither it nor the phonons' meshes were tested.", "lab_check": "Our Hall coefficients missed their lab check, which was fixed beforehand for equal paths. In 15 nonmagnetic compounds at room temperature, two of them silicides and none an aluminide, the main method's differed from the measured ones by a median 59%, with one sign wrong, and 5 of 14 elements' signs were wrong too. For equal times the compounds' differed by 57%, with no sign wrong. With the phonons' own scattering they differed by 39%, with no sign wrong, in the 14 that gave a value. Most of the measurements are of films or were read off figures, and three doubtful ones were left out. Other studies of three of our worst misses, which we looked for only afterwards, differ from those used by up to tenfold and lie nearer to ours, so these figures may overstate our errors up to twofold.", "series": ["The Au–Lu system: Hall coefficients"], "with_the_phonons'_scattering": "Its phonons weren't calculated, so its stability is unchecked too.", "Hall_coefficient_at_295_K_for_assumed_scattering_1e-10_m3_C": {"r²SCAN": {"equal_mean_free_paths": {"field along a": 3.6, "field along c": -0.343, "mean": 2.29}, "equal_relaxation_times": {"field along a": 2.09, "field along c": -0.98, "mean": 1.07}}, "PBEsol": {"equal_mean_free_paths": {"field along a": 3.54, "field along c": -0.124, "mean": 2.32}, "equal_relaxation_times": {"field along a": 1.6, "field along c": -0.984, "mean": 0.742}}, "LAK": {"equal_mean_free_paths": {"field along a": 3.66, "field along c": -0.519, "mean": 2.27}, "equal_relaxation_times": {"field along a": 2.23, "field along c": -1.1, "mean": 1.12}}, "HSE06": {"equal_mean_free_paths": {"field along a": 3.55, "field along c": -0.434, "mean": 2.22}, "equal_relaxation_times": {"field along a": 1.98, "field along c": -1.18, "mean": 0.925}}, "r²SCAN with spin–orbit coupling": {"equal_mean_free_paths": {"field along a": 3.8, "field along c": -0.272, "mean": 2.44}, "equal_relaxation_times": {"field along a": 1.67, "field along c": -1.32, "mean": 0.675}}}, "its_mean_for_equal_paths": {"sign": "All 5 methods with a value have it positive, though they share that assumption.", "range_across_methods_1e-10_m3_C": 0.22, "as_percent_of_their_mean_size": 9.5}, "from_that_mean": {"r²SCAN": {"sign": "as of holes", "Hall_density_1e22_per_cm3": 2.73, "Hall_density_per_atom": 0.506, "Hall_mobility_for_each_nm_of_path_cm2_V_s": 1.41}, "PBEsol": {"sign": "as of holes", "Hall_density_1e22_per_cm3": 2.69, "Hall_density_per_atom": 0.499, "Hall_mobility_for_each_nm_of_path_cm2_V_s": 1.43}, "LAK": {"sign": "as of holes", "Hall_density_1e22_per_cm3": 2.76, "Hall_density_per_atom": 0.511, "Hall_mobility_for_each_nm_of_path_cm2_V_s": 1.41}, "HSE06": {"sign": "as of holes", "Hall_density_1e22_per_cm3": 2.81, "Hall_density_per_atom": 0.521, "Hall_mobility_for_each_nm_of_path_cm2_V_s": 1.36}, "r²SCAN with spin–orbit coupling": {"sign": "as of holes", "Hall_density_1e22_per_cm3": 2.56, "Hall_density_per_atom": 0.474, "Hall_mobility_for_each_nm_of_path_cm2_V_s": 1.47}}, "by_band_in_r²SCAN_for_equal_paths": {"about": "The bands near the Fermi level, upwards in energy, but for those with next to no part. Two that a screw axis sticks together on a face of the zone count as one.", "bands": [{"percent_of_the_conductivity": 37.2, "part_of_the_mean_Hall_coefficient_1e-10_m3_C": 2.83}, {"percent_of_the_conductivity": 55.8, "part_of_the_mean_Hall_coefficient_1e-10_m3_C": 0.523}, {"percent_of_the_conductivity": 7.0, "part_of_the_mean_Hall_coefficient_1e-10_m3_C": -1.07}]}, "magnetoresistance": {"about": "The rise of the resistivity in a field, in % and to no finer than 0.001, for equal paths. It depends only on the field times the path. A mean is over fields and currents along x, y and z. These values have no lab check.", "transverse_mean": {"r²SCAN": {"100 T nm": 1.2, "1000 T nm": 33.0}, "PBEsol": {"100 T nm": 1.1, "1000 T nm": 33.0}, "LAK": {"100 T nm": 1.1, "1000 T nm": 33.0}, "HSE06": {"100 T nm": 1.1, "1000 T nm": 31.0}, "r²SCAN with spin–orbit coupling": {"100 T nm": 1.0, "1000 T nm": 31.0}}, "longitudinal_mean": {"r²SCAN": {"100 T nm": 0.79, "1000 T nm": 21.0}, "PBEsol": {"100 T nm": 0.78, "1000 T nm": 20.0}, "LAK": {"100 T nm": 0.78, "1000 T nm": 22.0}, "HSE06": {"100 T nm": 0.75, "1000 T nm": 20.0}, "r²SCAN with spin–orbit coupling": {"100 T nm": 0.68, "1000 T nm": 20.0}}, "in_r²SCAN_at_100_T_nm": {"field along x": {"current along x": 0.9, "current along y": 1.3, "current along z": 1.3}, "field along y": {"current along x": 1.3, "current along y": 0.9, "current along z": 1.3}, "field along z": {"current along x": 0.88, "current along y": 0.88, "current along z": 0.58}}}, "Fermi_surface": {"r²SCAN": {"rho_lambda_1e-16_ohm_m2": {"along a": 16.5, "along c": 15.6, "mean": 16.2}, "mean_speed_1e5_m_s": 9.16, "ballistic_conductance_1e15_S_m2": {"(001)": 0.444, "(100)": 0.443, "(110)": 0.45, "(101)": 0.47, "(111)": 0.475}}, "PBEsol": {"rho_lambda_1e-16_ohm_m2": {"along a": 16.7, "along c": 15.5, "mean": 16.3}, "mean_speed_1e5_m_s": 8.68, "ballistic_conductance_1e15_S_m2": {"(001)": 0.447, "(100)": 0.439, "(110)": 0.447, "(101)": 0.47, "(111)": 0.476}}, "LAK": {"rho_lambda_1e-16_ohm_m2": {"along a": 16.2, "along c": 15.8, "mean": 16.1}, "mean_speed_1e5_m_s": 9.33, "ballistic_conductance_1e15_S_m2": {"(001)": 0.441, "(100)": 0.449, "(110)": 0.456, "(101)": 0.471, "(111)": 0.476}}, "HSE06": {"rho_lambda_1e-16_ohm_m2": {"along a": 16.7, "along c": 15.5, "mean": 16.3}, "mean_speed_1e5_m_s": 10.2, "ballistic_conductance_1e15_S_m2": {"(001)": 0.444, "(100)": 0.438, "(110)": 0.447, "(101)": 0.47, "(111)": 0.477}}, "r²SCAN with spin–orbit coupling": {"rho_lambda_1e-16_ohm_m2": {"along a": 17.0, "along c": 16.0, "mean": 16.7}, "mean_speed_1e5_m_s": 8.71, "ballistic_conductance_1e15_S_m2": {"(001)": 0.432, "(100)": 0.43, "(110)": 0.436, "(101)": 0.458, "(111)": 0.464}}}, "at_0_K": {"Hall_coefficient_1e-10_m3_C": {"r²SCAN": {"equal_mean_free_paths": {"field along a": 3.58, "field along c": -0.276, "mean": 2.29}, "equal_relaxation_times": {"field along a": 2.1, "field along c": -0.985, "mean": 1.07}}}, "largest_change_of_a_component_with_finer_meshes_and_sheets_in_r²SCAN": {"equal_mean_free_paths": {"1e-10_m3_C": 0.004, "percent_of_the_largest_component": 0.1}, "equal_relaxation_times": {"1e-10_m3_C": 0.003, "percent_of_the_largest_component": 0.2}}}, "copper_calculated_likewise": {"Hall_coefficient_at_295_K_1e-10_m3_C": {"with_the_phonons'_scattering": {"r²SCAN": -0.399, "PBEsol": -0.389, "RPBE": -0.477}, "equal_mean_free_paths": {"r²SCAN": -0.357, "PBEsol": -0.358, "LAK": -0.35, "HSE06": -0.375}, "equal_relaxation_times": {"r²SCAN": -0.452, "PBEsol": -0.453, "LAK": -0.444, "HSE06": -0.472}}, "transverse_magnetoresistance_at_100_T_nm_percent": {"r²SCAN": 0.027, "PBEsol": 0.027, "LAK": 0.027, "HSE06": 0.028}}, "structure_in_r²SCAN": {"conventional_cell": {"lengths_A": [6.7018, 6.7018, 4.1267], "angles_deg": [90.0, 90.0, 90.0]}, "primitive_vectors_A": [[-3.3509, 3.3509, 2.0633], [3.3509, -3.3509, 2.0633], [3.3509, 3.3509, -2.0633]], "fractional_sites": [["Lu", 0.0, 0.0, 0.0], ["Au", 0.3989, 0.2, 0.5989], ["Au", 0.6011, 0.8, 0.4011], ["Au", 0.2, 0.6011, 0.8011], ["Au", 0.8, 0.3989, 0.1989]]}, "run_times": ["r²SCAN relaxation of the crystal, with a search for lower electronic states, in our DFT code (5 atoms): 598 s on 32 vCPUs (Intel Xeon).", "r²SCAN Fermi sheets at 295 K, with their orbits in a magnetic field, in our DFT code (5 atoms): 217 s on 16 vCPUs (Intel Xeon).", "r²SCAN Fermi sheets at 0 K, with their orbits in a magnetic field, in our DFT code, 2 runs (5 atoms): 32 to 101 s each on 16 vCPUs (Intel Xeon).", "PBEsol Fermi sheets at 295 K, with their orbits in a magnetic field, in our DFT code (5 atoms): 204 s on 16 vCPUs (Intel Xeon).", "LAK Fermi sheets at 295 K, with their orbits in a magnetic field, in our DFT code (5 atoms): 235 s on 16 vCPUs (Intel Xeon).", "HSE06 Fermi sheets at 295 K, with their orbits in a magnetic field, in our DFT code (5 atoms): 179 s on 16 vCPUs (Intel Xeon).", "r²SCAN with spin–orbit coupling Fermi sheets at 295 K, with their orbits in a magnetic field, in our DFT code (5 atoms): 419 s on 16 vCPUs (Intel Xeon)."]}